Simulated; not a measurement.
{"material": "amorphous Mg₀.₅Si₀.₅O₁.₂₉N₀.₁₄ on GaN", "family": "amorphous insulators on GaN and silicon carbide", "design": {"channel": "GaN", "host": "Mg", "guest": "Si", "share": 0.5, "nitrogen": 0.1}, "what": "one cell of amorphous Mg₀.₅Si₀.₅O₁.₂₉N₀.₁₄", "formula": "Mg26N8O66Si26", "method": "Quenched from the melt with the learned potential PET-MAD, which also gave the vibrations, and relaxed with its cell in r²SCAN (our DFT code). The gap with vibrations is from one snapshot, so its difference from the gap at rest is noisy. A gap is at Γ. It passes over one filled level for every 20 anions, and up to as many empty ones that are spread over fewer than ten atoms. The optical permittivity is from r²SCAN in VASP.", "check_against_measurements": {"summary": "Barriers for holes were compared with 18 photoemission values from three groups, mostly of simple oxides on GaN. A change of insulator within one group's values was 0.63 eV off, against 1.03 eV for predicting no change, but among the metal oxides alone it was hardly better than predicting no change. Barriers for electrons failed the same check (1.6 eV off, no better than no change), and oxynitrides, the interface's own dipole and the other properties are unchecked.", "properties": {"barrier for holes": {"bar": "missed, with an error in a change of 0.63 eV, where 0.5 was allowed and predicting no change gives 1.03", "least_change_taken_as_resolved": "0.65 eV"}}, "failed": {"barrier for electrons": "an error in a change of 1.63 eV, against a bar of 0.50 and 1.60 for predicting no change"}}, "known_limit": "Against 12 measured cases on GaN and SiC, ten of this method's conduction edges were within about 0.8 eV, as often high as low. MgO's was about 3 eV too low, and that of an oxide of Al and Ti 1.5 eV too high. So a change in the barrier for electrons between insulators was no better than predicting none.", "caveats": ["By our own rule, a cell is partly crystallised if its cations' strongest Bragg peak is over half a perfect crystal's. Glassy ones have 0.15 to 0.4 of it, and some lie between.", "The hybrid's gaps of these glasses can miss those of real films by about 2 eV either way. Silica's is 9.9 eV against a measured 8.9 (Afanas'ev and Stesmans, 2000), and MgO's barriers on GaN are 2.3 eV for holes and 0.1 for electrons, against a measured 1.2 and 2.8 (Supardan and colleagues, 2019)."], "quench_ps": 13.8, "partly_crystallised": false, "density_g_cm3": 2.511, "optical_permittivity_zz": 2.493, "gap_ev": {"r2scan": 4.095, "hse06": 5.031, "dielectric_dependent_pbe0": 7.089, "dielectric_dependent_pbe0_with_vibrations": 6.863}, "cations": {"Mg": {"anions_around": 4.423, "median_bond_angstrom": 2.018}, "Si": {"anions_around": 4.0, "median_bond_angstrom": 1.644}}, "largest_force_left_ev_angstrom": 0.037, "structure_from_learned_potential": {"lattice_angstrom": [[11.822, 0.0, 0.0], [0.0, 11.822, 0.0], [0.0, 0.0, 11.822]], "sites_fractional": [["Mg", 0.3584, 0.3385, 0.7693], ["Si", 0.4062, 0.202, 0.3491], ["Si", 0.6084, 0.743, 0.4085], ["O", 0.8606, 0.6626, 0.468], ["O", 0.765, 0.3763, 0.9554], ["O", 0.8464, 0.7832, 0.6745], ["Mg", 0.5882, 0.9667, 0.9102], ["O", 0.0639, 0.5581, 0.5814], ["N", 0.0864, 0.8789, 0.0605], ["O", 0.2902, 0.2718, 0.3103], ["Si", 0.4561, 0.317, 0.1426], ["Si", 0.1789, 0.1129, 0.8188], ["O", 0.9111, 0.2343, 0.3314], ["N", 0.4151, 0.9264, 0.5954], ["Si", 0.9401, 0.7404, 0.3815], ["Si", 0.5092, 0.5623, 0.8399], ["Mg", 0.1951, 0.8147, 0.3752], ["O", 0.2161, 0.9436, 0.4884], ["Si", 0.3553, 0.9512, 0.7212], ["O", 0.4678, 0.6328, 0.1938], ["Si", 0.3947, 0.3814, 0.5253], ["Si", 0.3922, 0.9696, 0.2602], ["O", 0.2989, 0.6273, 0.0123], ["Mg", 0.0523, 0.5148, 0.2428], ["O", 0.9826, 0.0792, 0.1194], ["O", 0.5504, 0.6748, 0.7725], ["O", 0.4904, 0.693, 0.4568], ["O", 0.6655, 0.3228, 0.5766], ["Si", 0.5594, 0.6229, 0.094], ["O", 0.823, 0.4203, 0.733], ["O", 0.8621, 0.4184, 0.4779], ["Mg", 0.7387, 0.9246, 0.4023], ["O", 0.8517, 0.7922, 0.0546], ["Si", 0.0263, 0.9982, 0.0142], ["O", 0.0535, 0.3321, 0.0612], ["Si", 0.3011, 0.4118, 0.2994], ["O", 0.2209, 0.6718, 0.4606], ["N", 0.2893, 0.193, 0.8637], ["O", 0.1163, 0.0704, 0.9353], ["O", 0.2883, 0.9652, 0.1688], ["O", 0.2959, 0.3442, 0.6163], ["Mg", 0.7646, 0.6555, 0.0386], ["Si", 0.7847, 0.178, 0.304], ["O", 0.5177, 0.5686, 0.9761], ["O", 0.0316, 0.5619, 0.0771], ["Si", 0.8287, 0.4605, 0.8656], ["Mg", 0.7755, 0.5213, 0.37], ["Mg", 0.5385, 0.5346, 0.3125], ["O", 0.8866, 0.4375, 0.2616], ["Mg", 0.5939, 0.1116, 0.1227], ["Mg", 0.8088, 0.2767, 0.6419], ["Si", 0.9353, 0.3664, 0.3743], ["O", 0.3485, 0.3014, 0.0682], ["O", 0.4415, 0.0211, 0.8056], ["O", 0.3754, 0.5034, 0.8329], ["O", 0.6711, 0.5452, 0.1313], ["O", 0.2198, 0.4905, 0.2242], ["O", 0.04, 0.7729, 0.4746], ["Mg", 0.2096, 0.2782, 0.0007], ["O", 0.7623, 0.2259, 0.1756], ["O", 0.3683, 0.8666, 0.3566], ["Mg", 0.3015, 0.6319, 0.169], ["Mg", 0.7235, 0.7162, 0.7922], ["O", 0.7037, 0.9731, 0.0607], ["O", 0.4851, 0.2085, 0.2298], ["O", 0.6183, 0.742, 0.063], ["Mg", 0.8479, 0.9481, 0.7507], ["Mg", 0.365, 0.605, 0.5052], ["O", 0.6407, 0.4138, 0.3668], ["Mg", 0.6061, 0.3355, 0.9079], ["Mg", 0.9512, 0.9795, 0.2601], ["N", 0.3148, 0.4584, 0.4321], ["O", 0.9648, 0.4557, 0.8917], ["O", 0.3562, 0.6735, 0.6513], ["O", 0.1815, 0.4474, 0.9346], ["Si", 0.2625, 0.7253, 0.7313], ["O", 0.0668, 0.3983, 0.382], ["Si", 0.7962, 0.8994, 0.9808], ["O", 0.0807, 0.179, 0.751], ["Mg", 0.9396, 0.2358, 0.1366], ["Mg", 0.5014, 0.7638, 0.6204], ["N", 0.4718, 0.2764, 0.4557], ["Si", 0.0521, 0.4549, 0.9949], ["Si", 0.7794, 0.7211, 0.5738], ["O", 0.3203, 0.8352, 0.7906], ["O", 0.207, 0.7575, 0.2108], ["Mg", 0.0094, 0.7303, 0.1072], ["O", 0.741, 0.5992, 0.6274], ["Mg", 0.1602, 0.4198, 0.5188], ["Mg", 0.7206, 0.3867, 0.1224], ["O", 0.1499, 0.7643, 0.6547], ["Mg", 0.6344, 0.4705, 0.646], ["N", 0.7244, 0.877, 0.859], ["Mg", 0.1178, 0.928, 0.6122], ["O", 0.9843, 0.6684, 0.2755], ["O", 0.2025, 0.6364, 0.8151], ["O", 0.6854, 0.2004, 0.395], ["O", 0.5721, 0.3267, 0.0727], ["Si", 0.3507, 0.9565, 0.4706], ["O", 0.5045, 0.9811, 0.1855], ["O", 0.1019, 0.926, 0.2849], ["Si", 0.9682, 0.1373, 0.6761], ["O", 0.2276, 0.0151, 0.7278], ["O", 0.8766, 0.8528, 0.3469], ["O", 0.9114, 0.972, 0.9373], ["O", 0.6668, 0.6363, 0.3474], ["Si", 0.6159, 0.3075, 0.4508], ["O", 0.8426, 0.1352, 0.7361], ["O", 0.431, 0.4194, 0.236], ["O", 0.6173, 0.8489, 0.3227], ["Mg", 0.6194, 0.8675, 0.1644], ["O", 0.7878, 0.5916, 0.888], ["O", 0.9569, 0.2298, 0.5776], ["Mg", 0.897, 0.5149, 0.6093], ["O", 0.4942, 0.2519, 0.8179], ["Si", 0.1728, 0.8866, 0.1727], ["O", 0.5121, 0.1044, 0.9783], ["N", 0.3868, 0.0646, 0.3742], ["Si", 0.1167, 0.6792, 0.5459], ["O", 0.481, 0.4731, 0.5783], ["Si", 0.2662, 0.5572, 0.9073], ["Si", 0.429, 0.1464, 0.8763], ["O", 0.984, 0.0007, 0.6554], ["O", 0.5874, 0.4585, 0.8014], ["N", 0.6742, 0.8027, 0.5252], ["O", 0.8022, 0.0448, 0.3063]]}, "structure_after_r2scan": {"lattice_angstrom": [[11.872, 0.056, 0.383], [0.056, 11.763, 0.119], [0.383, 0.119, 11.994]], "sites_fractional": [["Mg", 0.379, 0.3538, 0.7438], ["Si", 0.4128, 0.2011, 0.3515], ["Si", 0.6088, 0.7433, 0.4002], ["O", 0.8553, 0.661, 0.4658], ["O", 0.7626, 0.3716, 0.9403], ["O", 0.8271, 0.7826, 0.6632], ["Mg", 0.5899, 0.9578, 0.9075], ["O", 0.0406, 0.5739, 0.6012], ["N", 0.0774, 0.8777, 0.081], ["O", 0.3007, 0.2824, 0.3268], ["Si", 0.4578, 0.3062, 0.134], ["Si", 0.1804, 0.1139, 0.8219], ["O", 0.9141, 0.2366, 0.3393], ["N", 0.414, 0.9273, 0.5842], ["Si", 0.9414, 0.7461, 0.3868], ["Si", 0.5103, 0.5649, 0.8475], ["Mg", 0.1898, 0.8174, 0.381], ["O", 0.214, 0.9441, 0.4908], ["Si", 0.3544, 0.958, 0.7099], ["O", 0.4697, 0.6316, 0.198], ["Si", 0.3923, 0.3761, 0.5181], ["Si", 0.3818, 0.9693, 0.2566], ["O", 0.296, 0.6343, 0.0137], ["Mg", 0.0639, 0.5227, 0.2534], ["O", 0.9918, 0.0849, 0.1195], ["O", 0.5471, 0.6827, 0.7821], ["O", 0.492, 0.6888, 0.454], ["O", 0.6654, 0.3117, 0.584], ["Si", 0.5603, 0.6144, 0.0943], ["O", 0.8408, 0.4232, 0.7314], ["O", 0.8622, 0.4065, 0.492], ["Mg", 0.7323, 0.9296, 0.3912], ["O", 0.8456, 0.7906, 0.0558], ["Si", 0.0283, 0.9955, 0.0197], ["O", 0.061, 0.3363, 0.0633], ["Si", 0.3212, 0.4201, 0.2996], ["O", 0.2069, 0.6714, 0.4655], ["N", 0.2879, 0.1952, 0.8598], ["O", 0.1259, 0.0462, 0.9308], ["O", 0.2796, 0.9725, 0.1718], ["O", 0.2803, 0.33, 0.5929], ["Mg", 0.7656, 0.6525, 0.031], ["Si", 0.791, 0.187, 0.3018], ["O", 0.5154, 0.5598, 0.9823], ["O", 0.0317, 0.5643, 0.0848], ["Si", 0.8359, 0.4612, 0.8608], ["Mg", 0.775, 0.5217, 0.3762], ["Mg", 0.5293, 0.5369, 0.3293], ["O", 0.9063, 0.4519, 0.2837], ["Mg", 0.5744, 0.1003, 0.1053], ["Mg", 0.8227, 0.2903, 0.6282], ["Si", 0.9429, 0.3663, 0.3842], ["O", 0.3491, 0.2878, 0.0711], ["O", 0.4394, 0.025, 0.7876], ["O", 0.3781, 0.5118, 0.8367], ["O", 0.672, 0.5352, 0.1222], ["O", 0.2313, 0.4964, 0.2366], ["O", 0.0294, 0.7794, 0.4829], ["Mg", 0.2192, 0.291, 0.9948], ["O", 0.7837, 0.2493, 0.1798], ["O", 0.3634, 0.8649, 0.3547], ["Mg", 0.3068, 0.6384, 0.1682], ["Mg", 0.7188, 0.717, 0.7935], ["O", 0.6955, 0.9725, 0.0562], ["O", 0.4872, 0.2026, 0.2269], ["O", 0.6168, 0.7351, 0.0558], ["Mg", 0.8442, 0.9387, 0.7366], ["Mg", 0.3514, 0.6181, 0.4982], ["O", 0.6368, 0.4241, 0.3947], ["Mg", 0.6109, 0.3274, 0.892], ["Mg", 0.9534, 0.9801, 0.256], ["N", 0.3694, 0.4744, 0.4158], ["O", 0.9646, 0.4599, 0.9042], ["O", 0.3541, 0.6759, 0.6464], ["O", 0.1831, 0.4568, 0.937], ["Si", 0.2583, 0.7305, 0.7273], ["O", 0.0745, 0.3846, 0.3977], ["Si", 0.7981, 0.9012, 0.9814], ["O", 0.0741, 0.1809, 0.7721], ["Mg", 0.9525, 0.2403, 0.1414], ["Mg", 0.4987, 0.7648, 0.6112], ["N", 0.4759, 0.2662, 0.458], ["Si", 0.0524, 0.4606, 0.0], ["Si", 0.7649, 0.7191, 0.5669], ["O", 0.3128, 0.8422, 0.78], ["O", 0.2152, 0.7625, 0.2196], ["Mg", 0.9981, 0.73, 0.1146], ["O", 0.7249, 0.5956, 0.6202], ["Mg", 0.1289, 0.3212, 0.5366], ["Mg", 0.712, 0.3756, 0.0991], ["O", 0.1456, 0.7686, 0.6574], ["Mg", 0.6212, 0.4637, 0.6416], ["N", 0.7355, 0.8769, 0.8609], ["Mg", 0.1223, 0.9341, 0.6218], ["O", 0.9953, 0.6776, 0.2824], ["O", 0.2024, 0.6457, 0.821], ["O", 0.6883, 0.2051, 0.3931], ["O", 0.575, 0.2983, 0.0571], ["Si", 0.3483, 0.9554, 0.4659], ["O", 0.4938, 0.9706, 0.1757], ["O", 0.0986, 0.9281, 0.2958], ["Si", 0.9739, 0.1421, 0.6905], ["O", 0.2296, 0.028, 0.7183], ["O", 0.8748, 0.8565, 0.3498], ["O", 0.914, 0.976, 0.9508], ["O", 0.6699, 0.6382, 0.3361], ["Si", 0.6166, 0.3035, 0.4615], ["O", 0.841, 0.1517, 0.727], ["O", 0.4428, 0.4156, 0.2156], ["O", 0.6164, 0.8526, 0.3162], ["Mg", 0.6126, 0.8584, 0.1592], ["O", 0.7899, 0.5923, 0.8806], ["O", 0.9951, 0.2319, 0.586], ["Mg", 0.8885, 0.525, 0.6062], ["O", 0.4957, 0.2521, 0.8105], ["Si", 0.1689, 0.8871, 0.1818], ["O", 0.5018, 0.0915, 0.9632], ["N", 0.3822, 0.0637, 0.3685], ["Si", 0.1023, 0.6843, 0.5554], ["O", 0.4622, 0.4362, 0.6126], ["Si", 0.267, 0.5674, 0.91], ["Si", 0.4259, 0.1446, 0.8644], ["O", 0.9872, 0.0047, 0.6707], ["O", 0.5894, 0.4628, 0.8007], ["N", 0.6658, 0.8022, 0.5152], ["O", 0.8042, 0.0522, 0.2966]]}, "run_times": ["r²SCAN and HSE06 on the channel's crystal in our DFT code (4 atoms): 11 s on 16 vCPUs (Intel Xeon).", "melt, quench and vibrations of the glass with PET-MAD, 6 runs (126 atoms): 2,773 to 2,915 s each on 4 vCPUs (AMD EPYC).", "r²SCAN relaxation of the glass in our DFT code, 6 runs (126 atoms): 111 to 414 s each on 16 vCPUs (AMD EPYC).", "levels of the glass in our DFT code, once with HSE06 and twice with dielectric-dependent PBE0, 6 runs (126 atoms): 285 to 457 s each on 16 vCPUs (AMD EPYC).", "melt and quench of the insulator on the channel with PET-MAD, 10 runs (308 atoms): 1,350 to 2,013 s each on 16 vCPUs (AMD EPYC).", "r²SCAN relaxation of the stack in our DFT code, 10 runs (398 atoms): 383 to 1,468 s each on 16 vCPUs (Intel Xeon)."]}